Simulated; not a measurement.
{"formula": "Sr4ScTi3O12", "space_group": "Im-3m", "property": "band gap", "method": {"name": "HSE06, without phonons or spin–orbit coupling", "program": "dft", "known_error": "In our tests HSE06 and r²SCAN disagreed on which magnets are half-metals, as on Co₂MnSi and Co₂FeSi, and we have no test of one spin's gap against measurement."}, "notes": ["HSE06 exaggerates a metal's splitting of the spins, and can make a half-metal of one that really has no such gap, or no moments.", "The calculation keeps the crystal's symmetry, so it could miss a gap that needs orbitals or charges to order, or atoms to pair.", "The remaining notes are on the crystal's structure and ground state.", "Without a U, r²SCAN can turn an insulating oxide or halide with moments into a metal.", "r²SCAN can give a metal moments that are too large, or that the real one lacks, and can choose the wrong order."], "caution": "The crystal's structure or ground state is in some doubt; see the notes after the results.", "values": {"band_gap_eV": 0.0, "gap_of_one_spin_eV": 4.13, "sizes_of_the_largest_moments_within_atomic_spheres_μB": {"O": 0.11}}, "structure": {"cell": {"a": 7.911}, "sites": [["Sr", "8c", 0.25, 0.25, 0.25], ["Sc", "2a", 0, 0, 0], ["Ti", "6b", 0, 0.5, 0.5], ["O", "12d", 0.25, 0, 0.5], ["O", "12e", 0.2595, 0, 0]], "relaxed_in": "r²SCAN", "starting_structure": "a calculated one from the Alexandria database"}, "ground_state": {"method": "r²SCAN", "program": "dft", "energy_above_hull_meV_per_atom": 31, "band_gap_eV": 0.0, "magnetic_order": "ferromagnetic", "kind_of_order_is_decided_in_this_method": false}, "notes_on_the_results": {"notes": ["It is a half-metal in HSE06: the majority spin has a gap of 4.13 eV, with the Fermi level about 0.3 eV above the gap's lower edge.", "In r²SCAN it isn't a half-metal.", "The remaining notes are on the crystal's structure and ground state.", "The magnetic order is undecided, since the lowest states are too close to rank with confidence.", "The ground state's Fermi level lies about 0.3 eV below a gap of about 2.6 eV, with 1 hole between them for every 20 atoms. A functional without exact exchange, or a high symmetry, can spread out a carrier that the real crystal traps."]}, "run_times": {"this_property": ["HSE06 single point, 2 runs (20 atoms, 4×4×4 k-mesh, spin-polarised): 37 to 71 s each on 16 vCPUs (AMD EPYC).", "PBEsol+U single point (20 atoms, 3×3×3 k-mesh, spin-polarised): 13 s on 4 vCPUs (AMD EPYC).", "Together these used 30 vCPU-minutes."]}}